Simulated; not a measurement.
{"formula": "TbYCr2O8", "space_group": "F222", "property": "refractive index and optical absorption", "method": {"name": "r²SCAN+U by independent particles, moved to HSE06's gap, without excitons, local fields, phonons or spin–orbit coupling", "program": "our DFT code", "known_error": "We have no test on magnets or with 4f electrons held in the core, and in our tests on 54 other crystals with direct gaps over 1.2 eV, it missed the refractive index measured below the gap by 3% on average."}, "notes": ["HSE06 can hold up moments and open a false gap in a compound that is really a metal, as many with one d electron or a mixed valence are.", "The onsets share the error of HSE06's gap. In our tests on 44 magnetic insulators of 3d metals, HSE06 missed the measured gap, mostly an edge of absorption, by 0.7 eV on average, and was usually too wide.", "Coordinates of k are in the reciprocal axes of the conventional cell.", "The remaining notes are on the crystal's structure and ground state.", "Tb is calculated as trivalent, with its 4f electrons held in the core, so their moment and levels are left out. Its PAW file is pslibrary's, regenerated with an added f projector that was set by agreement with VASP.", "Tb's filled 4f level can really lie above the anions' bands, and narrow the gap greatly.", "r²SCAN+U can choose the wrong magnetic order, or give one to a crystal that really has none.", "With a U, an order of the d orbitals can distort a crystal far more than it really does."], "caution": "Some of these results are doubtful; see the notes after them.", "values": {"refractive_index_at_long_wavelengths": 2.15, "electronic_permittivity": 4.62, "refractive_index_at_589_nm": 2.5, "refractive_index_at_589_nm_by_polarisation": {"along a": 2.6, "along b": 2.46, "along c": 2.46}, "birefringence_at_long_wavelengths": 0.172, "birefringence_at_589_nm": 0.142, "abbe_number": null, "onset_of_direct_absorption_at_1_per_μm_eV": 2.3, "onset_above_band_gap_eV": 0.32, "onset_of_direct_absorption_at_10_per_μm_eV": 2.35, "direct_absorption_at_589_nm_per_μm": 0, "efficiency_of_an_ideal_solar_cell_0.5_μm_thick_by_direct_absorption_percent": 9.3}, "structure": {"cell": {"a": 6.25, "b": 10.078, "c": 10.081}, "sites": [["Tb", "4a", 0, 0, 0], ["Y", "4d", 0.25, 0.25, 0.75], ["Cr", "4b", 0, 0, 0.5], ["Cr", "4c", 0.25, 0.25, 0.25], ["O", "16k", 0.0762, 0.1564, 0.1614], ["O", "16k", 0.1733, 0.0889, 0.5939]], "relaxed_in": "r²SCAN+U (U = 1 eV on Cr)", "starting_structure": "a calculated one from the Alexandria database"}, "ground_state": {"method": "r²SCAN+U", "program": "our DFT code", "energy_above_hull_meV_per_atom": 0, "magnetic_order_without_4f_moments": "ferromagnetic"}, "notes_on_the_results": {"notes": ["Every transition is moved up by 1.70 eV, which makes the least direct gap 2.30 eV, as in HSE06. The band gap in HSE06 is 1.98 eV, and without phonons nothing is absorbed between the two.", "The transition across r²SCAN+U's least direct gap, at a point near k = (0.19, 0.7, 0.04), is weak: its Kane energy 2|p|²/m is 0.02 eV, as a mean over polarisations (0.00 along a, 0.05 along b and 0.00 along c). No transition at that point up to 3.0 eV higher has a mean Kane energy of 1 eV. But absorption is strong just above that gap, so the transition across the least direct gap doesn't describe the edge.", "Up to 9 eV, the mean ε₂, smoothed by 0.1 eV, has 5 peaks, of which the lowest in energy and the most prominent are 6.2 at 2.5 eV, 2.8 at 4.7 eV, 3.2 at 5.7 eV and 5.7 at 7.7 eV.", "The mean index doesn't rise from 656 nm to 486, where it is 2.35 and 1.21, so it has no Abbe number.", "Sunlight (AM1.5G) offers 14.9 mA/cm² above the band gap of 1.98 eV, of which a film 500 nm thick on a mirror, with no reflection at its front, absorbs 6.1 by direct transitions. With only the radiative loss of a perfect absorber with that gap, a film's efficiency would be 9.3%. With so indirect a gap a real film also absorbs with a phonon's help, as silicon does, and could be far more efficient. That is as uncertain as the absorption near the edge.", "The shift exceeds the gap that it corrects, so the strength of the absorption near the edge is uncertain. Where that absorption is strong, the index is uncertain too, even at long wavelengths. In a magnet one shift for all transitions is crude, and those within an ion's own shell, which colour many such crystals, are missing. The 4f electrons of Tb are held in the core, so every transition from or to them is missing, and the real crystal can absorb light below these onsets.", "The remaining notes are on the crystal's structure and ground state.", "The crystal's structure is within 0.1 Å of space group I-4m2.", "The crystal's relaxation began in space group I-4m2 with 12 atoms in the primitive cell, and didn't keep that symmetry.", "In our tests on oxides of tetravalent or pentavalent Cr, so narrow a gap in r²SCAN with a U was typically a quarter of HSE06's. So it may be several times too narrow, though the only one that we could set against measurement was too wide."]}, "run_times": {"this_property": ["Our DFT code, HSE06 single point with band energies (12 atoms, 45 k-points, bands at 10 k-points, spin-polarised): 2.2 min on 16 vCPUs (AMD EPYC).", "Our DFT code, r²SCAN+U single point with independent-particle optics (12 atoms, 256 k-points, 106 bands, k·p interpolation between the k-points, spin-polarised): 2.1 min on 4 vCPUs (AMD EPYC).", "Our DFT code, r²SCAN+U single point with independent-particle optics (12 atoms, 256 k-points, 1 k-point for the optics, 36 empty bands, spin-polarised): 95 s on 4 vCPUs (AMD EPYC).", "Together these used 50 vCPU-minutes."]}}